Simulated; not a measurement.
{"material": "amorphous Hf₇₀Al₁₆Si₈Ba₆ oxide", "family": "amorphous high-κ oxides", "design": {"base": "Hf", "second": "Si", "second_percent": 8, "third": "Al", "third_percent": 16, "fourth": "Ba", "fourth_percent": 6, "nitrogen": 0}, "nominal_atomic_percent": {"Al": 5.59, "Ba": 2.1, "Hf": 24.48, "O": 65.03, "Si": 2.8}, "method": "One cell of this glass, which learned potentials quenched from the melt and DFT then relaxed. One cell's values scatter about the glass's. Springs kept the hot anions from pairing. So fast a quench leaves more disorder than a real glass has, and the composition may really crystallise or unmix. VASP then calculated the cells in r²SCAN+rVV10 at one k-point, without spin. A cell counts as relaxed if no force is over 0.15 eV/Å. A learned potential proposes how the ions follow a strain or a field, and directions in which it slides are pinned. That can leave one cell's modulus a fifth too high. The moduli are Voigt's averages, an upper bound. Neighbours are counted within 1.32 times the cation's usual distance to its three nearest anions, and their means are over the cations. The mean bond length averages each kind of bond's median. The formation energy is from the elements' crystals and molecules, whose runs had their own cutoff and k-meshes, with no correction. The electrons' responses are plain r²SCAN's. The spectrum is of independent electrons on a finer mesh, with the empty bands raised by HSE06's shift. Tauc's line is fitted where α is 30,000 to 200,000 per cm, and no gap is given where it ends well below the cells' lowest transitions. The index is at 633 nm, from ε∞ in a finite field, with that spectrum's dispersion.", "check_against_measurements": {"summary": "Against measurements on dense films and bulk glasses of oxides and oxynitrides, this method's mean error, and its root-mean-square error in a change, were: density 1% low and 5% (45 cases); Young's modulus 18% low and 21% (29 cases); index 1% high and 3% (34 cases); dielectric constant κ 3% low and 37% (76 cases); Tauc gap 13% low and 23% (31 cases, and 1 with no value). Over amorphous materials of all sorts, they were 1% high and 2% for 50 bond lengths, and 1% high and 13% for 53 coordination numbers. No formation energy or thermal conductivity was compared.", "properties": {"density": {"bar": "met", "least_change_taken_as_resolved": "12%"}, "Young's modulus": {"bar": "missed, with an error in a change of 21% (23% among films), against a bar of 11% and 64% for predicting no change", "least_change_taken_as_resolved": "26%"}, "refractive index": {"bar": "missed, with an error in a change of 4.1% among films, against a bar of 3.5% and 19% for predicting no change", "least_change_taken_as_resolved": "7%"}, "dielectric constant κ": {"bar": "missed, with an error in a change of 37% (45% among films), against a bar of 15% and 90% for predicting no change", "least_change_taken_as_resolved": "57%"}, "Tauc gap": {"bar": "missed, with an error in a change of 23%, against a bar of 9% and 39% for predicting no change", "least_change_taken_as_resolved": "26%"}, "mean bond length": {"bar": "missed, with an error in a change of 2.7% among films, against a bar of 2% and 22% for predicting no change", "least_change_taken_as_resolved": "4%"}, "mean coordination number": {"bar": "missed, with an error in a change of 13% (15% among films), against a bar of 10% and 69% for predicting no change", "least_change_taken_as_resolved": "17%"}}}, "atoms_in_the_cell": {"Al": 6, "Ba": 2, "Hf": 24, "O": 65, "Si": 3}, "density_g_per_cm3": 7.684, "youngs_modulus_gpa": 132.829, "mean_coordination": 5.971, "mean_bond_length_angstrom": 2.101, "formation_energy_ev_per_atom": -3.569, "bulk_modulus_gpa": 128.856, "shear_modulus_gpa": 50.003, "failures": [], "structure_from_the_learned_potential": {"cubic_cell_side_angstrom": 10.827, "positions_angstrom": {"Al": [[5.052, 7.134, 0.197], [8.229, 0.106, 1.443], [9.2, 4.865, 9.928], [0.649, 1.849, 9.141], [5.875, 3.961, 10.745], [3.101, 5.244, 9.774]], "Ba": [[7.921, 5.402, 2.157], [6.813, 6.21, 8.219]], "Hf": [[6.089, 2.139, 3.155], [10.604, 8.493, 2.847], [4.297, 8.125, 5.685], [2.38, 8.594, 0.456], [5.294, 9.68, 2.396], [6.947, 9.774, 10.113], [7.664, 1.941, 9.103], [4.636, 2.625, 8.224], [9.785, 8.165, 10.603], [1.083, 0.73, 1.65], [3.866, 0.72, 4.809], [0.659, 0.674, 5.008], [9.755, 8.124, 6.072], [1.75, 7.493, 8.263], [2.212, 3.136, 3.475], [7.757, 2.476, 5.762], [9.772, 10.616, 7.87], [2.036, 4.061, 6.767], [6.606, 10.312, 6.608], [1.947, 6.479, 4.197], [2.952, 10.717, 7.911], [4.17, 1.333, 0.585], [0.743, 5.65, 1.115], [4.91, 5.01, 5.111]], "O": [[4.613, 0.787, 2.675], [2.302, 10.675, 5.934], [9.059, 3.86, 6.077], [2.553, 9.117, 9.186], [9.705, 1.741, 8.794], [8.788, 6.586, 9.971], [7.002, 0.275, 2.654], [5.887, 5.643, 0.553], [0.881, 7.245, 10.369], [4.213, 9.61, 4.177], [6.38, 8.636, 5.335], [6.56, 8.181, 2.733], [1.407, 2.602, 5.433], [10.064, 4.537, 0.559], [5.559, 3.03, 1.466], [9.444, 1.498, 4.684], [4.132, 1.276, 6.826], [4.105, 3.996, 6.798], [3.935, 6.782, 4.122], [4.175, 2.742, 4.114], [4.578, 4.358, 9.48], [8.246, 9.167, 6.966], [0.414, 9.418, 0.956], [6.591, 2.869, 7.518], [0.358, 7.677, 4.604], [2.687, 2.319, 1.597], [4.659, 9.567, 7.101], [3.552, 1.137, 9.402], [4.231, 8.237, 1.343], [2.783, 10.531, 0.961], [0.267, 2.467, 2.943], [8.334, 9.251, 0.925], [5.455, 10.469, 0.477], [2.176, 4.721, 0.271], [10.432, 10.109, 6.03], [8.203, 0.915, 7.041], [3.51, 6.924, 10.156], [7.817, 0.84, 10.746], [8.172, 2.854, 2.949], [1.817, 2.867, 8.305], [10.786, 8.189, 7.866], [2.451, 7.622, 6.349], [9.653, 0.867, 1.971], [8.95, 6.378, 6.64], [8.737, 8.093, 4.16], [0.496, 5.321, 6.176], [6.415, 3.601, 4.717], [0.702, 1.525, 10.806], [5.055, 6.438, 6.478], [0.319, 10.314, 3.406], [9.962, 4.638, 8.386], [7.646, 3.923, 9.994], [1.228, 4.993, 2.972], [2.204, 5.542, 8.287], [5.705, 2.259, 9.983], [0.917, 0.307, 8.216], [9.895, 7.08, 1.593], [6.481, 0.106, 8.567], [6.726, 6.183, 4.377], [6.104, 8.02, 9.922], [2.213, 1.0, 3.656], [2.803, 4.736, 4.852], [6.216, 0.907, 5.151], [8.989, 9.586, 9.385], [1.624, 7.502, 2.312]], "Si": [[7.112, 7.739, 4.176], [9.851, 5.038, 6.829], [9.537, 2.01, 3.128]]}}, "structure_relaxed_by_dft": {"cubic_cell_side_angstrom": 10.809, "positions_angstrom": {"Al": [[5.04, 7.122, 0.196], [8.215, 0.091, 1.447], [9.196, 4.841, 9.913], [0.663, 1.846, 9.114], [5.864, 3.951, 10.726], [3.099, 5.234, 9.76]], "Ba": [[7.91, 5.403, 2.145], [6.791, 6.172, 8.203]], "Hf": [[6.087, 2.14, 3.155], [10.569, 8.496, 2.83], [4.273, 8.105, 5.682], [2.374, 8.583, 0.459], [5.26, 9.672, 2.394], [6.926, 9.764, 10.094], [7.657, 1.938, 9.093], [4.628, 2.61, 8.212], [9.771, 8.147, 10.563], [1.089, 0.723, 1.651], [3.861, 0.732, 4.795], [0.666, 0.669, 5.014], [9.733, 8.113, 6.061], [1.732, 7.473, 8.267], [2.201, 3.147, 3.464], [7.746, 2.47, 5.76], [9.751, 10.594, 7.86], [2.052, 4.061, 6.751], [6.583, 10.301, 6.598], [1.92, 6.481, 4.199], [2.954, 10.694, 7.902], [4.172, 1.341, 0.59], [0.737, 5.649, 1.124], [4.893, 4.992, 5.078]], "O": [[4.602, 0.802, 2.684], [2.309, 10.66, 5.929], [9.078, 3.831, 6.079], [2.533, 9.109, 9.173], [9.699, 1.756, 8.765], [8.774, 6.559, 9.954], [6.984, 0.264, 2.65], [5.863, 5.628, 0.562], [0.881, 7.225, 10.35], [4.201, 9.607, 4.183], [6.35, 8.629, 5.319], [6.54, 8.183, 2.711], [1.411, 2.598, 5.43], [10.052, 4.514, 0.565], [5.545, 3.025, 1.46], [9.436, 1.485, 4.683], [4.164, 1.25, 6.813], [4.109, 3.972, 6.776], [3.912, 6.787, 4.107], [4.173, 2.773, 4.111], [4.574, 4.35, 9.459], [8.219, 9.151, 6.949], [0.414, 9.403, 0.938], [6.592, 2.875, 7.508], [0.334, 7.676, 4.589], [2.682, 2.321, 1.598], [4.65, 9.532, 7.108], [3.553, 1.121, 9.393], [4.221, 8.226, 1.333], [2.795, 10.509, 0.983], [0.263, 2.473, 2.934], [8.335, 9.221, 0.928], [5.45, 10.467, 0.48], [2.186, 4.725, 0.288], [10.413, 10.087, 6.025], [8.186, 0.903, 7.032], [3.5, 6.921, 10.121], [7.819, 0.834, 10.734], [8.156, 2.83, 2.942], [1.869, 2.836, 8.281], [10.743, 8.185, 7.883], [2.421, 7.621, 6.347], [9.647, 0.839, 1.982], [8.928, 6.361, 6.624], [8.707, 8.091, 4.154], [0.507, 5.331, 6.15], [6.421, 3.605, 4.705], [0.716, 1.494, 10.771], [5.027, 6.416, 6.461], [0.353, 10.297, 3.404], [9.981, 4.64, 8.377], [7.637, 3.915, 9.981], [1.199, 4.988, 2.984], [2.195, 5.521, 8.276], [5.697, 2.255, 9.973], [0.916, 0.307, 8.188], [9.886, 7.065, 1.578], [6.456, 0.121, 8.558], [6.688, 6.178, 4.351], [6.097, 8.001, 9.906], [2.209, 1.018, 3.652], [2.793, 4.74, 4.845], [6.214, 0.918, 5.131], [8.948, 9.569, 9.365], [1.614, 7.492, 2.303]], "Si": [[7.083, 7.736, 4.16], [9.848, 5.032, 6.815], [9.528, 1.996, 3.125]]}}, "run_times": ["melt and quench on the learned potential PET-MAD-S 1.6 (with VASP's single points, to correct its pressure), 6 runs (97 to 103 atoms): 7,712 to 9,700 s each on 4 vCPUs (AMD EPYC).", "r²SCAN+rVV10 relaxation in VASP, 6 runs (97 to 103 atoms): 252 to 819 s each on 16 vCPUs (AMD EPYC, Intel Xeon).", "r²SCAN response to a field in VASP, 4 runs (100 to 103 atoms): 930 to 2,330 s each on 16 vCPUs (AMD EPYC, Intel Xeon).", "r²SCAN+rVV10 force constants in VASP, 4 runs (100 to 103 atoms): 620 to 1,050 s each on 16 vCPUs (AMD EPYC, Intel Xeon).", "r²SCAN+rVV10 elastic constants in VASP, 6 runs (97 to 103 atoms): 810 to 1,367 s each on 16 vCPUs (AMD EPYC, Intel Xeon).", "HSE06 levels in VASP, 4 runs (100 to 103 atoms): 206 to 249 s each on 16 vCPUs (Intel Xeon).", "r²SCAN optical spectrum in VASP, 4 runs (100 to 103 atoms): 601 to 921 s each on 16 vCPUs (Intel Xeon)."]}